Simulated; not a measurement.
{"formula": "KNa2Tl3Br6", "space_group": "C2/m", "property": "band gap", "method": {"name": "HSE06, without phonons or spin–orbit coupling, but for the values that name the coupling", "program": "dft", "known_error": "In our tests on ten halides of Tl or Pb, HSE06 without spin–orbit coupling missed the measured gap by 0.3 eV on average, either way."}, "notes": ["The change that spin–orbit coupling makes to the gap is from HSE06 made self-consistent with it.", "In our tests on five halides of Tl or Pb, HSE06's gap with the coupling was 0.4 to 1.0 eV narrower than the measured one.", "Coordinates of k are in the reciprocal axes of the conventional cell."], "structure": {"cell": {"a": 19.766, "b": 4.441, "c": 9.14, "beta": 105.37}, "sites": [["K", "2a", 0, 0, 0], ["Na", "4i", 0.3288, 0, 0.6634], ["Tl", "2c", 0, 0, 0.5], ["Tl", "4i", 0.3369, 0, 0.1747], ["Br", "4i", 0.1703, 0, 0.106], ["Br", "4i", 0.1743, 0, 0.5647], ["Br", "4i", 0.4838, 0, 0.7463]], "relaxed_in": "r²SCAN+rVV10", "starting_structure": "a calculated one from the Alexandria database"}, "values": {"band_gap_eV": 3.83, "gap_type": "indirect", "valence_top_at": "zone-boundary point k = (1, 0, −0.5)", "conduction_bottom_at": "zone-boundary point k = (0.5, 0.5, 0)", "least_direct_gap_eV": 3.91, "least_direct_gap_at": "zone-boundary point k = (1, 0, −0.5)", "band_gap_with_spin_orbit_eV": 3.63, "least_direct_gap_with_spin_orbit_eV": 3.7}, "ground_state": {"method": "r²SCAN+rVV10", "program": "dft", "energy_above_hull_meV_per_atom": 32, "band_gap_eV": 3.31, "band_gap_with_spin_orbit_eV": 3.11, "magnetic_order": "none"}, "run_times": {"this_property": ["HSE06 single point with band energies, 2 runs (12 atoms): 10 s (10 k-points, bands at 1 k-point) and 16 s (15 k-points, bands at 5 k-points) on 16 vCPUs (Intel Xeon).", "HSE06+SOC single point with band energies (12 atoms, 10 k-points, bands at 1 k-point): 58 s on 16 vCPUs (Intel Xeon).", "Together these used 22 vCPU-minutes."]}}